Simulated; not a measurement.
{"material": "LaInO₃/BaSnO₃ on LaInO₃(001)", "family": "junctions of perovskite oxides", "design": {"substrate": "LaInO3", "face": "001", "first": "LaInO3", "second": "BaSnO3"}, "junction": "LaInO₃/BaSnO₃ on LaInO₃(001)", "structure": "perovskite", "substrate": "LaInO₃", "face": "(001)", "method": {"program": "dft", "version": "0.2.0 for most permittivities and relaxations of superlattices", "settings": "PAW at 520 eV. Each layer is relaxed in r²SCAN as a strained bulk crystal. Its band edges are those of a dielectric-dependent hybrid, which is PBE0 with its share of exact exchange set once to the inverse of the layer's electronic permittivity in r²SCAN. r²SCAN adds the shifts from a finer k-mesh and from spin–orbit coupling. The potentials at the atoms of an r²SCAN superlattice line up the two layers, whose middles are held while the interfaces relax, and the barriers are the mean of its two interfaces'."}, "check_against_measurements": {"summary": "The barrier for holes was compared with five measured junctions (Schafranek et al., 2011; Treske et al., 2015; Baniecki et al., 2017; Kim et al., 2019; Hoffmann et al., 2026), which are too few for a verdict. Two of the five are photoemission values that their authors think 0.3 and 0.4 eV too small, and two more junctions were left out since laboratories disagree. Its mean error was 0.58 eV in a value, more than the measured values' mean size of 0.34 eV, and 0.43 eV in a change between two junctions, which beats predicting no change (0.73 eV) only through one of the five. Two barriers calculated as 1.1 eV were measured as 0.16 and 0.30 eV, and one calculated as −0.54 eV as 0.15 eV. HSE06, which hadn't been chosen beforehand, did better on the same five, with 0.37 eV in a value and 0.16 eV in a change. The barrier for electrons did worse than predicting no change, with a mean error of 1.2 eV on six junctions, whose values were derived from valence offsets and gaps, or from tunnelling fits that their authors call underestimates (Kim et al., 2017 and 2019; Cho et al., 2021). Alloys and the gaps are unchecked.", "properties": {"barrier for holes": {"bar": "missed, with too few cases, an error in a change of 0.43 eV, against a bar of 0.35 and 0.73 for predicting no change, and an error in a value of 0.58 eV, against a bar of 0.17", "least_change_taken_as_resolved": "0.75 eV"}}, "failed": {"barrier for electrons": "an error in a change of 0.83 eV, against a bar of 0.13 and 0.27 for predicting no change"}}, "warnings": "An alloy is one small ordered cell, the interfaces are undoped, and the atoms don't vibrate. Whether a layer could be grown, or would relax its strain, separate or take another structure, is untested. Each bulk layer keeps a centre of inversion, so a ferroelectric is calculated unpolarised. The superlattice's free planes can polarise. In five junctions with a titanate, barring their moves in the plane changed the r²SCAN line-up by up to 0.05 eV. Relaxed in the DFT code's r²SCAN, eleven alloys' lattice constants lay from 0.1% below to 0.8% above the interpolated ones, so an alloy's strains can be out by that much. Two B cations in equal amounts are in rock-salt order, whose gap may be far from a random alloy's. The layers share an AO plane at one interface and a BO₂ plane at the other, and the barriers are the mean of the two. Those planes leave no charge even where the cations' valences differ, so any electron gas is left out.", "definitions": "The barrier for electrons is the second layer's conduction edge less the first's, and that for holes is the first's valence edge less the second's. Of the four methods, the last is the result, and the only one that the check against measurements speaks of. The substrate only sets the lattice in the plane. Strain is positive under tension, against a lattice that in an alloy is interpolated linearly between calculated ones.", "barriers_from_the_first_layer_into_the_second_eV": {"r²SCAN": {"electrons": -2.249, "holes": 0.34}, "HSE06": {"electrons": -2.301, "holes": 0.525}, "dielectric-dependent hybrid": {"electrons": -2.293, "holes": 0.552}, "that hybrid with spin–orbit coupling": {"electrons": -2.29, "holes": 0.551}}, "calculated_alignment": "staggered (type II)", "layers": [{"material": "LaInO₃", "is_an_ordered_model_of_an_alloy": false, "strains_along_the_cell_vectors_in_the_plane_percent": [0.0, 0.0], "principal_strains_in_the_plane_percent": [-0.0, -0.0], "strain_along_the_growth_percent": -0.03, "mean_bonds_A": {"In–O": 2.169}, "mean_B_O_B_angles_degrees": {"in the plane": 145.2, "across the plane": 142.3}, "electronic_permittivity_r2scan": 4.48, "share_of_exact_exchange": 0.223, "orbitals_of_the_edges_r2scan": {"valence": {"O 2p": 0.937, "In 4d": 0.052, "La 4f": 0.008}, "conduction": {"O 2s": 0.246, "O 2p": 0.161, "In 5s": 0.34, "La 5s": 0.021, "La 6s": 0.221, "La 4f": 0.008}}, "gap_eV": {"r²SCAN": 3.483, "HSE06": 4.299, "dielectric-dependent hybrid": 4.78, "that hybrid with spin–orbit coupling": 4.78}, "structure_before_relaxing_A": {"symbols": ["O", "O", "O", "O", "O", "O", "O", "O", "O", "O", "O", "O", "In", "In", "In", "In", "La", "La", "La", "La"], "cell": [[5.839, 0.0, 0.0], [0.0, 5.839, 0.0], [0.0, 0.0, 8.257]], "positions": [[1.313775, 1.605725, -0.20644], [4.233275, 1.313775, 0.20644], [1.605725, 4.525225, -0.20644], [4.525225, 4.233275, 0.20644], [0.291929, 0.0, 2.06425], [2.627571, 2.9195, 2.06425], [1.313775, 1.605725, 4.33494], [4.233275, 1.313775, 3.92206], [1.605725, 4.525225, 4.33494], [4.525225, 4.233275, 3.92206], [-0.291929, 0.0, 6.19275], [3.211429, 2.9195, 6.19275], [0.0, 0.0, 0.0], [2.9195, 2.9195, 0.0], [0.0, 0.0, 4.1285], [2.9195, 2.9195, 4.1285], [2.9195, 0.0, 2.06425], [0.0, 2.9195, 2.06425], [2.9195, 0.0, 6.19275], [0.0, 2.9195, 6.19275]]}, "structure_after_relaxing_A": {"symbols": ["O", "O", "O", "O", "O", "O", "O", "O", "O", "O", "O", "O", "In", "In", "In", "In", "La", "La", "La", "La"], "cell": [[5.839, 0.0, 0.0], [0.0, 5.839, 0.0], [0.0, 0.0, 8.254455]], "positions": [[1.163292, 1.755191, 7.760958], [4.082792, 1.164309, 0.493497], [1.756208, 4.674691, 7.760958], [4.675708, 4.083809, 0.493497], [0.657483, 0.253598, 2.063614], [2.262017, 3.173098, 2.063614], [1.163292, 1.755191, 4.620725], [4.082792, 1.164309, 3.63373], [1.756208, 4.674691, 4.620725], [4.675708, 4.083809, 3.63373], [5.181517, -0.253598, 6.190842], [3.576983, 2.665902, 6.190842], [0.0, 0.0, 0.0], [2.9195, 2.9195, 0.0], [0.0, 0.0, 4.127228], [2.9195, 2.9195, 4.127228], [2.993059, -0.274889, 2.063614], [-0.073559, 2.644611, 2.063614], [2.845941, 0.274889, 6.190842], [0.073559, 3.194389, 6.190842]]}}, {"material": "BaSnO₃", "is_an_ordered_model_of_an_alloy": false, "strains_along_the_cell_vectors_in_the_plane_percent": [-0.05, -0.05], "principal_strains_in_the_plane_percent": [-0.05, -0.05], "strain_along_the_growth_percent": 0.04, "mean_bonds_A": {"Sn–O": 2.065}, "mean_B_O_B_angles_degrees": {"in the plane": 180.0, "across the plane": 180.0}, "electronic_permittivity_r2scan": 4.34, "share_of_exact_exchange": 0.23, "orbitals_of_the_edges_r2scan": {"valence": {"O 2p": 1.0}, "conduction": {"O 2s": 0.264, "Sn 5s": 0.685, "Ba 5s": 0.006, "Ba 6s": 0.045}}, "gap_eV": {"r²SCAN": 1.575, "HSE06": 2.523, "dielectric-dependent hybrid": 3.039, "that hybrid with spin–orbit coupling": 3.041}, "structure_before_relaxing_A": {"symbols": ["O", "O", "O", "O", "O", "O", "O", "O", "O", "O", "O", "O", "Sn", "Sn", "Sn", "Sn", "Ba", "Ba", "Ba", "Ba"], "cell": [[5.839, 0.0, 0.0], [0.0, 5.839, 0.0], [0.0, 0.0, 8.264547]], "positions": [[1.313775, 1.605725, -0.20661], [4.233275, 1.313775, 0.20661], [1.605725, 4.525225, -0.20661], [4.525225, 4.233275, 0.20661], [0.291956, 0.0, 2.066137], [2.627544, 2.9195, 2.066137], [1.313775, 1.605725, 4.338883], [4.233275, 1.313775, 3.925664], [1.605725, 4.525225, 4.338883], [4.525225, 4.233275, 3.925664], [-0.291956, 0.0, 6.19841], [3.211456, 2.9195, 6.19841], [0.0, 0.0, 0.0], [2.9195, 2.9195, 0.0], [0.0, 0.0, 4.132273], [2.9195, 2.9195, 4.132273], [2.9195, 0.0, 2.066137], [0.0, 2.9195, 2.066137], [2.9195, 0.0, 6.19841], [0.0, 2.9195, 6.19841]]}, "structure_after_relaxing_A": {"symbols": ["O", "O", "O", "O", "O", "O", "O", "O", "O", "O", "O", "O", "Sn", "Sn", "Sn", "Sn", "Ba", "Ba", "Ba", "Ba"], "cell": [[5.839, 0.0, 0.0], [0.0, 5.839, 0.0], [0.0, 0.0, 8.265329]], "positions": [[1.459652, 1.459861, 8.26521], [4.379152, 1.459639, 0.000119], [1.459848, 4.379361, 8.26521], [4.379348, 4.379139, 0.000119], [0.000315, 0.000118, 2.066332], [2.919185, 2.919618, 2.066332], [1.459652, 1.459861, 4.132784], [4.379152, 1.459639, 4.132545], [1.459848, 4.379361, 4.132784], [4.379348, 4.379139, 4.132545], [5.838685, -0.000118, 6.198997], [2.919815, 2.919382, 6.198997], [-0.0, 0.0, -0.0], [2.9195, 2.9195, -0.0], [0.0, 0.0, 4.132664], [2.9195, 2.9195, 4.132664], [2.919595, 0.000166, 2.066332], [-9.5e-05, 2.919666, 2.066332], [2.919405, -0.000166, 6.198997], [9.5e-05, 2.919334, 6.198997]]}}], "superlattice": {"thicknesses_A": {"BaSnO₃": 22.7, "LaInO₃": 26.8}, "atoms_held": [1, 3, 6, 8, 11, 14, 17, 20, 23, 26, 29, 31, 34, 36, 39, 42, 45, 48, 51, 53, 56, 59, 63, 66, 70, 73, 76, 79, 82, 85, 89, 92, 95, 98, 102, 105, 108, 111, 115, 118], "structure_before_relaxing_A": {"symbols": ["O", "O", "O", "O", "O", "O", "O", "O", "O", "O", "O", "O", "O", "O", "O", "O", "O", "O", "O", "O", "O", "O", "O", "O", "O", "O", "O", "O", "O", "O", "O", "O", "O", "Sn", "Sn", "Sn", "Sn", "Sn", "Sn", "Sn", "Sn", "Sn", "Sn", "Sn", "Ba", "Ba", "Ba", "Ba", "Ba", "Ba", "Ba", "Ba", "Ba", "Ba", "Ba", "O", "O", "O", "O", "O", "O", "O", "O", "O", "O", "O", "O", "O", "O", "O", "O", "O", "O", "O", "O", "O", "O", "O", "O", "O", "O", "O", "O", "O", "O", "O", "O", "O", "O", "O", "O", "O", "O", "O", "In", "In", "In", "In", "In", "In", "In", "In", "In", "In", "In", "In", "In", "La", "La", "La", "La", "La", "La", "La", "La", "La", "La", "La", "La", "La"], "cell": [[5.839, 0.0, 0.0], [0.0, 5.839, 0.0], [0.0, 0.0, 49.556634]], "positions": [[1.459652, 1.459861, 49.556515], [1.459652, 1.459861, 8.26521], [1.459652, 1.459861, 16.530539], [4.379152, 1.459639, 8.265448], [4.379152, 1.459639, 16.530777], [1.459848, 4.379361, 49.556515], [1.459848, 4.379361, 8.26521], [1.459848, 4.379361, 16.530539], [4.379348, 4.379139, 8.265448], [4.379348, 4.379139, 16.530777], [0.000315, 0.000118, 2.066332], [0.000315, 0.000118, 10.331661], [0.000315, 0.000118, 18.59699], [2.919185, 2.919618, 2.066332], [2.919185, 2.919618, 10.331661], [2.919185, 2.919618, 18.59699], [1.459652, 1.459861, 4.132784], [1.459652, 1.459861, 12.398113], [1.459652, 1.459861, 20.663442], [4.379152, 1.459639, 4.132545], [4.379152, 1.459639, 12.397874], [4.379152, 1.459639, 20.663203], [1.459848, 4.379361, 4.132784], [1.459848, 4.379361, 12.398113], [1.459848, 4.379361, 20.663442], [4.379348, 4.379139, 4.132545], [4.379348, 4.379139, 12.397874], [4.379348, 4.379139, 20.663203], [5.838685, 5.838882, 6.198997], [5.838685, 5.838882, 14.464326], [2.919815, 2.919382, 6.198997], [2.919815, 2.919382, 14.464326], [2.919815, 2.919382, 22.729655], [0.0, 0.0, 0.0], [0.0, 0.0, 8.265329], [0.0, 0.0, 16.530658], [2.9195, 2.9195, 8.265329], [2.9195, 2.9195, 16.530658], [0.0, 0.0, 4.132664], [0.0, 0.0, 12.397993], [0.0, 0.0, 20.663322], [2.9195, 2.9195, 4.132664], [2.9195, 2.9195, 12.397993], [2.9195, 2.9195, 20.663322], [2.919595, 0.000166, 2.066332], [2.919595, 0.000166, 10.331661], [2.919595, 0.000166, 18.59699], [5.838905, 2.919666, 2.066332], [5.838905, 2.919666, 10.331661], [5.838905, 2.919666, 18.59699], [2.919405, 5.838834, 6.198997], [2.919405, 5.838834, 14.464326], [9.5e-05, 2.919334, 6.198997], [9.5e-05, 2.919334, 14.464326], [9.5e-05, 2.919334, 22.729655], [1.163292, 1.755191, 24.299771], [1.163292, 1.755191, 32.554226], [1.163292, 1.755191, 40.808681], [4.082792, 1.164309, 25.286765], [4.082792, 1.164309, 33.54122], [4.082792, 1.164309, 41.795675], [4.082792, 1.164309, 0.493497], [1.756208, 4.674691, 24.299771], [1.756208, 4.674691, 32.554226], [1.756208, 4.674691, 40.808681], [4.675708, 4.083809, 25.286765], [4.675708, 4.083809, 33.54122], [4.675708, 4.083809, 41.795675], [4.675708, 4.083809, 0.493497], [0.657483, 0.253598, 26.856882], [0.657483, 0.253598, 35.111337], [0.657483, 0.253598, 43.365792], [2.262017, 3.173098, 26.856882], [2.262017, 3.173098, 35.111337], [2.262017, 3.173098, 43.365792], [1.163292, 1.755191, 29.413993], [1.163292, 1.755191, 37.668448], [1.163292, 1.755191, 45.922903], [4.082792, 1.164309, 28.426998], [4.082792, 1.164309, 36.681453], [4.082792, 1.164309, 44.935908], [1.756208, 4.674691, 29.413993], [1.756208, 4.674691, 37.668448], [1.756208, 4.674691, 45.922903], [4.675708, 4.083809, 28.426998], [4.675708, 4.083809, 36.681453], [4.675708, 4.083809, 44.935908], [5.181517, 5.585402, 22.729655], [5.181517, 5.585402, 30.98411], [5.181517, 5.585402, 39.238565], [5.181517, 5.585402, 47.49302], [3.576983, 2.665902, 30.98411], [3.576983, 2.665902, 39.238565], [3.576983, 2.665902, 47.49302], [0.0, 0.0, 24.793268], [0.0, 0.0, 33.047723], [0.0, 0.0, 41.302178], [2.9195, 2.9195, 24.793268], [2.9195, 2.9195, 33.047723], [2.9195, 2.9195, 41.302178], [2.9195, 2.9195, -0.0], [0.0, 0.0, 28.920496], [0.0, 0.0, 37.174951], [0.0, 0.0, 45.429406], [2.9195, 2.9195, 28.920496], [2.9195, 2.9195, 37.174951], [2.9195, 2.9195, 45.429406], [2.993059, 5.564111, 26.856882], [2.993059, 5.564111, 35.111337], [2.993059, 5.564111, 43.365792], [5.765441, 2.644611, 26.856882], [5.765441, 2.644611, 35.111337], [5.765441, 2.644611, 43.365792], [2.845941, 0.274889, 22.729655], [2.845941, 0.274889, 30.98411], [2.845941, 0.274889, 39.238565], [2.845941, 0.274889, 47.49302], [0.073559, 3.194389, 30.98411], [0.073559, 3.194389, 39.238565], [0.073559, 3.194389, 47.49302]]}, "structure_after_relaxing_A": {"symbols": ["O", "O", "O", "O", "O", "O", "O", "O", "O", "O", "O", "O", "O", "O", "O", "O", "O", "O", "O", "O", "O", "O", "O", "O", "O", "O", "O", "O", "O", "O", "O", "O", "O", "Sn", "Sn", "Sn", "Sn", "Sn", "Sn", "Sn", "Sn", "Sn", "Sn", "Sn", "Ba", "Ba", "Ba", "Ba", "Ba", "Ba", "Ba", "Ba", "Ba", "Ba", "Ba", "O", "O", "O", "O", "O", "O", "O", "O", "O", "O", "O", "O", "O", "O", "O", "O", "O", "O", "O", "O", "O", "O", "O", "O", "O", "O", "O", "O", "O", "O", "O", "O", "O", "O", "O", "O", "O", "O", "O", "In", "In", "In", "In", "In", "In", "In", "In", "In", "In", "In", "In", "In", "La", "La", "La", "La", "La", "La", "La", "La", "La", "La", "La", "La", "La"], "cell": [[5.839, 0.0, 0.0], [0.0, 5.839, 0.0], [0.0, 0.0, 49.556634]], "positions": [[1.198147, 1.638413, 49.12326], [1.459652, 1.459861, 8.26521], [1.461093, 1.456374, 16.485194], [4.379152, 1.459639, 8.265448], [4.382118, 1.468298, 16.59011], [1.619547, 4.646908, 49.121187], [1.459848, 4.379361, 8.26521], [1.448541, 4.371799, 16.468803], [4.379348, 4.379139, 8.265448], [4.372586, 4.381905, 16.578335], [0.188296, 0.027638, 2.039657], [0.000315, 0.000118, 10.331661], [0.148723, -0.016817, 18.598089], [2.745087, 2.934963, 2.098409], [2.919185, 2.919618, 10.331661], [2.749475, 2.945151, 18.600005], [1.487128, 1.419488, 4.220848], [1.459652, 1.459861, 12.398113], [1.463424, 1.458521, 20.849504], [4.398876, 1.464361, 4.0718], [4.379152, 1.459639, 12.397874], [4.339821, 1.428062, 20.450157], [1.425922, 4.34889, 4.218408], [1.459848, 4.379361, 12.398113], [1.560851, 4.495801, 20.913492], [4.369805, 4.392121, 4.069556], [4.379348, 4.379139, 12.397874], [4.41088, 4.358445, 20.485024], [5.790643, 5.837203, 6.205064], [5.838685, 5.838882, 14.464326], [2.967287, 2.918669, 6.198443], [2.919815, 2.919382, 14.464326], [3.209645, 2.712555, 22.651394], [-0.051585, 0.023272, -0.042337], [0.0, 0.0, 8.265329], [0.009692, -0.001951, 16.530698], [2.9195, 2.9195, 8.265329], [2.902959, 2.922563, 16.528559], [0.014319, -0.006148, 4.132072], [0.0, 0.0, 12.397993], [-0.024881, 0.012561, 20.664311], [2.905174, 2.913227, 4.132112], [2.9195, 2.9195, 12.397993], [2.945036, 2.945994, 20.654337], [2.925156, -0.02653, 2.10848], [2.919595, 0.000166, 10.331661], [2.918983, 0.003386, 18.586912], [5.833859, 2.887773, 2.105768], [5.838905, 2.919666, 10.331661], [5.826568, 2.914122, 18.569643], [2.92334, 5.834972, 6.20383], [2.919405, 5.838834, 14.464326], [-0.003521, 2.915545, 6.203485], [9.5e-05, 2.919334, 14.464326], [0.031088, 3.00191, 22.737263], [1.270622, 1.672513, 24.496951], [1.163292, 1.755191, 32.554226], [1.165946, 1.759425, 40.804855], [4.140855, 1.154953, 25.147413], [4.082792, 1.164309, 33.54122], [4.092879, 1.185316, 41.808158], [4.123295, 1.155988, 0.110233], [1.904058, 4.749795, 24.369962], [1.756208, 4.674691, 32.554226], [1.752784, 4.678236, 40.804207], [4.712144, 4.075823, 25.236861], [4.675708, 4.083809, 33.54122], [4.66395, 4.105239, 41.812092], [4.708696, 4.137399, 0.11145], [0.66415, 0.217576, 26.89119], [0.657483, 0.253598, 35.111337], [0.666468, 0.267321, 43.351428], [2.293335, 3.199939, 26.873622], [2.262017, 3.173098, 35.111337], [2.254301, 3.186033, 43.353977], [1.183426, 1.749101, 29.41148], [1.163292, 1.755191, 37.668448], [1.148156, 1.772595, 45.91747], [4.102182, 1.174304, 28.381406], [4.082792, 1.164309, 36.681453], [4.078275, 1.163743, 44.948987], [1.75745, 4.659727, 29.446813], [1.756208, 4.674691, 37.668448], [1.770604, 4.699013, 45.915218], [4.699105, 4.076137, 28.412765], [4.675708, 4.083809, 36.681453], [4.690764, 4.082343, 44.965017], [5.373288, 5.841562, 22.668096], [5.178329, 5.587472, 30.983979], [5.181517, 5.585402, 39.238565], [5.277723, 5.665336, 47.476781], [3.591682, 2.660229, 30.985452], [3.576983, 2.665902, 39.238565], [3.486658, 2.717719, 47.447707], [0.081752, -0.046704, 24.810608], [0.0, 0.0, 33.047723], [0.000908, 0.007688, 41.296273], [2.927839, 2.915681, 24.817914], [2.9195, 2.9195, 33.047723], [2.918099, 2.927719, 41.296286], [2.949153, 2.963087, -0.024115], [0.004913, -0.006776, 28.927719], [0.0, 0.0, 37.174951], [0.026122, 0.007847, 45.404582], [2.945465, 2.93005, 28.924213], [2.9195, 2.9195, 37.174951], [2.891577, 2.930793, 45.404769], [3.011827, 5.587401, 26.802835], [2.993059, 5.564111, 35.111337], [3.001478, 5.574264, 43.36685], [5.810606, 2.624853, 26.845631], [5.765441, 2.644611, 35.111337], [5.755292, 2.651736, 43.367648], [2.928343, 0.226442, 22.749395], [2.84354, 0.27627, 30.981805], [2.845941, 0.274889, 39.238565], [2.870848, 0.286711, 47.500282], [0.089763, 3.195434, 30.973513], [0.073559, 3.194389, 39.238565], [0.012902, 3.177795, 47.496088]]}}, "run_times": ["r²SCAN relaxation of a strained layer in the DFT code, 4 runs (20 atoms): 38 to 165 s each on 16 vCPUs (AMD EPYC, Intel Xeon).", "r²SCAN bands and permittivity of a strained layer in the DFT code, 2 runs (20 atoms): 61 to 116 s each on 16 vCPUs (AMD EPYC, Intel Xeon).", "r²SCAN, HSE06, dielectric-dependent hybrid and spin–orbit levels of a strained layer in the DFT code, 2 runs (20 atoms): 182 to 256 s each on 16 vCPUs (AMD EPYC, Intel Xeon).", "r²SCAN relaxation of the superlattice (120 atoms): 286 s on 16 vCPUs (AMD EPYC)."]}